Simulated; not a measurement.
{"formula": "Sc2TaRu3", "space_group": "Cmmm", "property": "surface energy and work function", "of": {"face": "(0 1 0)", "termination": "Sc, with Ru at 0.12 Å beneath it as cut"}, "method": {"name": "r²SCAN on a slab", "program": "dft", "known_error": "In our r²SCAN tests, work functions were 0.2 eV too low on average and up to 0.7 (37 faces of 16 crystals), and five elements' mean surface energies within 21% of measurement; compounds' are untested."}, "notes": ["The surface stress is rough: in our test on one face of a metal, it went from 0.8 to 1.9 N/m with the mesh and the thickness.", "The cut breaks 28.0 Sc–Ru (2.82 Å) and 14.0 Sc–Sc (3.17 Å) bonds per nm², for the two new faces together.", "The slab is bare and stoichiometric. A learned potential (PET-OMat) chose its cut and starting positions, from which r²SCAN relaxed it. A reconstruction may have been missed, and no other thickness was tried.", "The values leave out spin–orbit coupling."], "caution": "The crystal's structure or ground state is in some doubt; see the notes after the results.", "values": {"surface_energy_J_per_m2": 2.09, "work_function_eV": 3.95, "tensile_surface_stress_averaged_over_directions_N_per_m": 0.8, "outer_atoms_move_out_from_slab_middle_A": {"Sc": 0.0}}, "structure": {"cell": {"a": 4.519, "b": 13.48, "c": 3.165}, "sites": [["Sc", "4i", 0, 0.3323, 0], ["Ta", "2a", 0, 0, 0], ["Ru", "2c", 0.5, 0, 0.5], ["Ru", "4j", 0, 0.1588, 0.5]], "relaxed_in": "r²SCAN", "starting_structure": "a calculated one from the Alexandria database", "slab": {"atoms": 12, "thickness_A": 13.5, "surface_cell": {"a": 3.16, "b": 4.52, "gamma": 90.0}}}, "ground_state": {"method": "r²SCAN", "program": "dft", "energy_above_hull_meV_per_atom": 6, "magnetic_order": "none"}, "notes_on_the_results": {"notes": ["The remaining notes are on the crystal's structure and ground state.", "The crystal lies 6 meV per atom above another structure of this formula, one built by analogy with a form of Sc₂VRu₃, in space group Cmmm too but with its atoms arranged differently."]}, "run_times": {"this_property": ["The learned potential PET-OMat, first guess at the structure, which DFT may not use (6 atoms): 9 s on 4 vCPUs (Intel Xeon).", "The learned potential PET-OMat, screening and relaxations of candidate slabs, 3 runs (at most 112 atoms): from 41 s (1 face) to 79 s (13 faces) on 16 vCPUs, summing to 3.3 min.", "r²SCAN relaxation in a fixed cell, 6 runs (cell with vacuum): from 11 s (12 atoms, 96 k-points, 4 steps) to 2.4 min (48 atoms, 36 k-points, 6 steps) on 16 vCPUs, summing to 9.7 min.", "r²SCAN single point (12 atoms, 216 k-points, cell with vacuum): 48 s on 4 vCPUs (Intel Xeon).", "r²SCAN single point, 10 runs: from 10 s (6 atoms, 2,160 k-points) to 2.8 min (48 atoms, 72 k-points, cell with vacuum) on 16 vCPUs, summing to 10 min.", "Together these used 6.2 vCPU-hours.", "These runs were for 6 cuts of its faces together."]}}